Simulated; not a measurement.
{"formula": "MgNi7As2", "space_group": "I4/mmm", "property": "electric field gradients and quadrupole couplings", "method": {"name": "r²SCAN", "program": "our DFT code", "known_error": "In our tests on 74 crystals, 83 quadrupole couplings of various elements lay typically 10% from the measured ones, and within 25% four times in five, though small ones can be far off."}, "notes": ["The gradients are for atoms at rest. Vzz is the tensor's principal value of largest size. A coupling is the size of eQVzz/h, for the isotope's tabulated quadrupole moment Q (Stone, IAEA, INDC(NDS)-0833, 2021). A site's number counts its element's sites in the structure's order."], "caution": "Some of these results are doubtful; see the notes after them.", "values": {"sites": {"Mg": {"Vzz_1e21_V_per_m2": -0.15, "asymmetry": 0.0, "isotope": "25Mg", "quadrupole_coupling_size_MHz": 0.733, "highest_NQR_line_MHz": 0.22}, "Ni1": {"Vzz_1e21_V_per_m2": -1.25, "asymmetry": 0.0, "isotope": "61Ni", "quadrupole_coupling_size_MHz": 4.89, "highest_NQR_line_MHz": 2.44}, "Ni2": {"Vzz_1e21_V_per_m2": 0.39, "asymmetry": 0.0, "isotope": "61Ni", "quadrupole_coupling_size_MHz": 1.53, "highest_NQR_line_MHz": 0.767}, "Ni3": {"Vzz_1e21_V_per_m2": -1.4, "asymmetry": 0.27, "isotope": "61Ni", "quadrupole_coupling_size_MHz": 5.47, "highest_NQR_line_MHz": 2.77}, "As": {"Vzz_1e21_V_per_m2": 1.29, "asymmetry": 0.0, "Vzz_axis": "along c", "isotope": "75As", "quadrupole_coupling_size_MHz": 9.69, "highest_NQR_line_MHz": 4.84}}}, "structure": {"cell": {"a": 3.692, "c": 18.492}, "sites": [["Mg", "2a", 0, 0, 0], ["Ni", "2b", 0, 0, 0.5], ["Ni", "4d", 0, 0.5, 0.25], ["Ni", "8g", 0, 0.5, 0.0971], ["As", "4e", 0, 0, 0.3291]], "relaxed_in": "r²SCAN", "starting_structure": "a guess, made by putting other elements into a known structure and scaling its cell"}, "ground_state": {"method": "r²SCAN", "program": "our DFT code", "energy_above_hull_meV_per_atom": 79, "magnetic_order": "none"}, "notes_on_the_results": {"notes": ["By Löwdin's projections, As's p orbital along the axis of Vzz holds 1.31 electrons, and the two across it 1.31 each on average. These counts move charge from anions to cations, so they compare only between sites with like neighbours, and to about 0.03 electron. In our tests an imbalance of under 0.2 electron followed the gradient poorly.", "The gradient at Ni1, Ni2 and Ni3 is less sure than the known error says. In our repeats of gradients over 0.3 × 10²¹ V/m² that passed our other checks, our DFT code's and VASP's sizes differed by over a quarter at 17 of 48 sites of Ni and 12 of 44 of Ir, against 4% of all others.", "At Mg, Ni1, Ni2 and Ni3, a coarser mesh of k-points may change the gradient by up to a quarter, or by 0.04 × 10²¹ V/m² where it is small."]}, "run_times": {"this_property": ["Our DFT code, r²SCAN single point with electric field gradients, 2 runs (10 atoms): 14 s (1,600 k-points) and 34 s (3,456 k-points) on 16 vCPUs.", "Our DFT code, r²SCAN single point (10 atoms, 800 k-points): 31 s on 4 vCPUs (AMD EPYC).", "Together these used 15 vCPU-minutes."]}}